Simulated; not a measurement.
{"material": "amorphous SiO₂/largely crystalline HfO₂ with an oxide layer of Tl, at 3.6×10¹⁴ cations/cm²", "family": "thinner and thicker dipole layers between amorphous silica and largely crystalline hafnia", "design": {"dopant": "Tl", "codopant": null, "share": 50, "cations": 4}, "added_cations_1e14_per_cm2": {"Tl": 3.63}, "method": "Learned potentials made this structure. NEP89 quenched the two films, and PET-MAD relaxed them, and then, with every mass set to 25 u, melted the middle of the stack at 5000 K, held it at 3200 K for 4.5 ps, cooled it to 1400 K in 9 ps and then to 100 K, and relaxed it. r²SCAN at 500 eV (PAW, Γ point, dipole correction) then relaxed it for up to 12 steps, towards 0.12 eV/Å. Atoms tagged 0 stayed where the potentials put them, and those tagged 2 moved as one body. The undoped stacks' and crystalline oxides' values were calculated beforehand in the DFT code, with the same PAW files. A threshold shift is the vacuum step of a blank, which is the same stack with a layer of HfO₂, less this stack's. The blank's layer has as many cations as this one. What HSE06 adds to the blank is taken from a blank with eight. No cell was tested for whether bonds still join the silica to the hafnia.", "check_against_measurements": "At this dose the method failed its check. With La, Al and Y, mean shifts from the blank were 0.165 V off, where predicting no shift gives 0.166, though the three came out in the measured order. From the stack with no layer, which wasn't the check's zero, they were 0.05 V off. The measured values were interpolated or scaled from other doses, and the other elements and quantities are unchecked at this one. No measured shift was compared for Tl.", "limits": "There is no silicon channel, gate metal or fixed charge, and the layer was put at the interface by hand. The potentials have no explicit long-range electrostatics. PET-MAD's energies favour large dipoles more than r²SCAN's do, so it probably exaggerates differences between layers. The slab's free faces can set its gap. The melt's height is fixed by an assumed volume for each oxide, which the added thickness mostly repeats.", "note": "This is one small glass. Its step scatters from glass to glass by 0.6 to 1.2 V, depending on the layer, so only the mean of many is a prediction. A state's shares are as the DFT code divides it among the atoms, and another division would give other shares.", "zero_of_the_shifts": "The blank only adds HfO₂ to HfO₂, which should shift nothing, yet its vacuum step lies 0.21 ± 0.05 V from that of the stack with no layer, for an unknown cause. So the zero of these shifts is unsure by about that much, and those from the blank were mostly more negative than the measured ones.", "threshold_shift_of_all_cells_V": {"mean": -0.675, "standard_error": 0.078, "cells": 127, "mean_from_the_stack_with_no_layer": -0.463}, "r2SCAN": {"vacuum_step_hafnia_less_silica_eV": -0.167, "slab_gap_eV": 3.412, "highest_filled_state_shares": {"O": 0.74, "Si": 0.0, "Hf": 0.03, "Tl": 0.23}, "lowest_empty_state_shares": {"O": 0.39, "Si": 0.03, "Hf": 0.1, "Tl": 0.48}, "threshold_shift_V": -2.308, "largest_force_left_eV_per_angstrom": 0.101, "dopants": {"Tl": {"effective_coordination_number": 2.62, "oxygen_bond_angstrom": 2.507, "share_of_its_oxygens_on_Si": 0.4, "share_of_its_oxygens_on_Hf": 0.7}}, "Si_O_Si_bridges": 47, "oxygens_on_one_Si": 2, "O_O_bonds": 0}, "structure_from_the_learned_potentials": {"cell_angstrom": [10.5, 10.5, 28.0], "elements": "O O O O O O Si Si Si O O O Si O Si Si Si Si O O O O O Si O O O Si O O Si O O O Si O O O Si O O Si O O O O O Si Si O Si O O O O O Si O O Si O Si O Si Si Si O O Si O O O O Hf Hf O Hf Hf O O Hf O O O Hf O O O O O O O Hf O Hf O O O O O Hf Hf O O O Hf Hf Hf O Hf O Hf O O O Hf O Hf O O O O O Hf O O O O O Hf O O Hf O Hf O O O Hf O O Hf Hf O Tl O Tl O Tl Tl", "tags": "110011000000110100011000011101011011011011000001000010111000010101010111122221121222212121222121212221222112111121121212212111122212111111112212111111", "positions_angstrom": [[0.507, 5.615, 12.246], [2.867, 5.517, 10.795], [2.245, 6.961, 6.033], [9.739, 0.756, 5.246], [0.901, 1.202, 11.253], [7.2, 10.0, 10.134], [4.377, 3.445, 6.814], [8.325, 4.834, 6.594], [2.793, 5.748, 6.961], [3.972, 4.904, 6.182], [1.731, 2.239, 8.884], [9.006, 8.667, 5.574], [5.273, 10.373, 13.451], [4.311, 9.17, 12.86], [6.05, 4.673, 8.822], [7.875, 0.108, 11.498], [5.438, 9.182, 6.65], [8.047, 7.608, 6.371], [8.058, 1.578, 7.017], [3.147, 2.547, 11.061], [3.669, 7.942, 10.583], [2.16, 9.079, 7.783], [0.265, 2.458, 6.823], [9.608, 6.411, 8.605], [4.755, 3.789, 8.374], [7.165, 3.891, 9.709], [2.633, 7.098, 12.853], [0.487, 10.148, 11.308], [3.973, 8.956, 5.975], [8.616, 4.117, 11.814], [6.451, 1.424, 6.894], [8.07, 1.703, 11.225], [2.641, 4.469, 13.333], [10.213, 9.863, 7.453], [10.024, 4.805, 11.231], [0.534, 3.653, 10.666], [1.187, 9.284, 5.376], [5.378, 5.905, 9.689], [4.563, 1.864, 11.47], [9.506, 5.06, 7.707], [9.53, 5.912, 10.136], [2.185, 5.595, 12.33], [5.422, 9.258, 8.293], [1.712, 4.614, 7.433], [3.032, 2.526, 6.7], [6.487, 8.022, 6.244], [5.645, 2.652, 6.182], [3.81, 6.459, 9.838], [9.346, 2.083, 6.156], [3.34, 6.514, 8.273], [2.411, 8.58, 6.247], [6.914, 4.845, 7.441], [6.786, 10.334, 12.696], [8.411, 7.38, 7.98], [0.466, 9.491, 9.866], [9.409, 10.05, 11.848], [1.611, 2.447, 10.482], [0.404, 7.352, 8.376], [8.251, 6.157, 5.657], [1.647, 2.975, 7.455], [6.047, 0.08, 6.091], [3.101, 8.434, 12.061], [5.942, 1.275, 8.427], [7.412, 3.181, 11.129], [10.173, 9.781, 5.832], [5.826, 10.45, 9.352], [8.738, 3.546, 5.673], [4.822, 0.549, 10.511], [0.667, 8.96, 8.397], [5.83, 2.937, 11.608], [1.718, 9.378, 12.081], [4.504, 1.256, 12.987], [5.555, 6.839, 18.89], [2.042, 4.406, 21.222], [9.039, 4.4, 21.228], [0.29, 0.264, 20.93], [0.296, 6.989, 22.323], [7.292, 7.999, 18.603], [5.538, 9.386, 18.978], [7.294, 5.515, 20.943], [9.02, 0.109, 17.213], [7.294, 0.266, 20.937], [5.545, 5.845, 22.754], [0.275, 2.986, 20.739], [3.792, 1.736, 22.323], [9.042, 6.832, 18.888], [2.041, 0.596, 22.74], [7.296, 6.546, 17.047], [5.539, 3.034, 22.707], [2.059, 9.377, 19.122], [2.051, 8.289, 22.686], [3.81, 8.238, 20.734], [0.287, 1.737, 22.322], [7.306, 4.093, 17.134], [3.8, 6.991, 22.322], [0.271, 6.567, 17.014], [9.046, 8.286, 22.7], [9.2, 10.32, 15.25], [2.046, 5.849, 22.746], [2.034, 3.036, 22.689], [5.546, 9.651, 21.218], [0.283, 7.983, 18.618], [9.042, 0.591, 22.748], [3.795, 0.266, 20.928], [5.55, 8.287, 22.698], [7.288, 2.65, 18.557], [5.502, 0.119, 17.182], [5.545, 4.4, 21.231], [3.698, 9.334, 17.103], [3.803, 2.701, 18.579], [2.037, 4.151, 19.068], [5.552, 5.389, 17.503], [5.537, 0.591, 22.746], [9.062, 1.624, 18.741], [2.034, 6.856, 18.867], [7.29, 1.737, 22.33], [5.518, 1.589, 18.732], [9.041, 9.65, 21.221], [3.719, 1.321, 16.998], [9.049, 5.844, 22.752], [3.8, 2.987, 20.742], [0.393, 1.32, 16.996], [3.798, 5.513, 20.938], [2.072, 0.15, 17.528], [7.276, 1.277, 16.996], [9.056, 4.134, 19.093], [5.522, 4.125, 19.071], [9.033, 3.034, 22.706], [7.288, 2.984, 20.745], [2.044, 9.655, 21.214], [9.053, 9.358, 18.992], [0.292, 5.512, 20.937], [3.81, 7.997, 18.587], [2.048, 1.613, 18.934], [0.286, 2.707, 18.58], [0.273, 4.11, 17.104], [0.455, 9.302, 17.12], [7.266, 9.274, 17.06], [2.039, 5.396, 17.488], [3.803, 6.532, 17.065], [0.29, 8.237, 20.737], [7.298, 6.991, 22.329], [9.03, 5.368, 17.517], [7.3, 8.235, 20.74], [0.387, 8.339, 14.81], [3.765, 4.094, 17.098], [7.566, 8.484, 14.747], [5.516, 10.311, 15.023], [10.104, 1.919, 14.486], [4.568, 3.932, 14.414]]}, "structure_after_r2SCAN": {"cell_angstrom": [10.5, 10.5, 28.0], "elements": "O O O O O O Si Si Si O O O Si O Si Si Si Si O O O O O Si O O O Si O O Si O O O Si O O O Si O O Si O O O O O Si Si O Si O O O O O Si O O Si O Si O Si Si Si O O Si O O O O Hf Hf O Hf Hf O O Hf O O O Hf O O O O O O O Hf O Hf O O O O O Hf Hf O O O Hf Hf Hf O Hf O Hf O O O Hf O Hf O O O O O Hf O O O O O Hf O O Hf O Hf O O O Hf O O Hf Hf O Tl O Tl O Tl Tl", "tags": "110011000000110100011000011101011011011011000001000010111000010101010111122221121222212121222121212221222112111121121212212111122212111111112212111111", "positions_angstrom": [[0.518, 5.599, 12.219], [2.874, 5.483, 10.768], [2.245, 6.961, 6.033], [9.739, 0.756, 5.246], [0.922, 1.189, 11.242], [7.236, 9.992, 10.068], [4.377, 3.445, 6.814], [8.325, 4.834, 6.594], [2.793, 5.748, 6.961], [3.972, 4.904, 6.182], [1.731, 2.239, 8.884], [9.006, 8.667, 5.574], [5.31, 10.299, 13.363], [4.335, 9.139, 12.731], [6.05, 4.673, 8.822], [7.902, 0.102, 11.437], [5.438, 9.182, 6.65], [8.047, 7.608, 6.371], [8.058, 1.578, 7.017], [3.163, 2.521, 11.068], [3.632, 7.926, 10.527], [2.16, 9.079, 7.783], [0.265, 2.458, 6.823], [9.608, 6.411, 8.605], [4.755, 3.789, 8.374], [7.164, 3.887, 9.697], [2.656, 7.074, 12.808], [0.5, 10.141, 11.303], [3.973, 8.956, 5.975], [8.616, 4.11, 11.795], [6.451, 1.424, 6.894], [8.086, 1.696, 11.153], [2.65, 4.456, 13.302], [10.213, 9.863, 7.453], [10.027, 4.785, 11.22], [0.543, 3.64, 10.655], [1.187, 9.284, 5.376], [5.38, 5.903, 9.687], [4.58, 1.835, 11.478], [9.506, 5.06, 7.707], [9.532, 5.9, 10.129], [2.19, 5.578, 12.298], [5.422, 9.258, 8.293], [1.712, 4.614, 7.433], [3.032, 2.526, 6.7], [6.487, 8.022, 6.244], [5.645, 2.652, 6.182], [3.809, 6.443, 9.827], [9.346, 2.083, 6.156], [3.34, 6.514, 8.273], [2.411, 8.58, 6.247], [6.914, 4.845, 7.441], [6.81, 10.325, 12.61], [8.411, 7.38, 7.98], [0.49, 9.496, 9.857], [9.419, 10.044, 11.799], [1.627, 2.437, 10.486], [0.404, 7.352, 8.376], [8.251, 6.157, 5.657], [1.647, 2.975, 7.455], [6.047, 0.08, 6.091], [3.092, 8.413, 12.01], [5.942, 1.275, 8.427], [7.42, 3.168, 11.111], [10.173, 9.781, 5.832], [5.839, 10.446, 9.344], [8.738, 3.546, 5.673], [4.84, 0.532, 10.503], [0.667, 8.96, 8.397], [5.843, 2.916, 11.593], [1.718, 9.354, 12.068], [4.546, 1.212, 12.987], [5.612, 6.34, 18.646], [2.096, 3.888, 20.972], [9.094, 3.882, 20.978], [0.345, -0.253, 20.68], [0.35, 6.472, 22.074], [7.346, 7.494, 18.361], [5.594, 8.877, 18.751], [7.348, 4.998, 20.693], [9.06, -0.388, 17.025], [7.348, -0.252, 20.687], [5.599, 5.328, 22.504], [0.329, 2.469, 20.489], [3.846, 1.219, 22.073], [9.096, 6.322, 18.647], [2.095, 0.079, 22.49], [7.357, 6.066, 16.791], [5.593, 2.516, 22.458], [2.11, 8.858, 18.866], [2.105, 7.772, 22.436], [3.864, 7.721, 20.485], [0.341, 1.22, 22.072], [7.37, 3.604, 16.888], [3.855, 6.474, 22.073], [0.319, 6.079, 16.764], [9.1, 7.769, 22.45], [9.204, 9.878, 15.042], [2.101, 5.332, 22.496], [2.088, 2.519, 22.439], [5.6, 9.134, 20.969], [0.339, 7.472, 18.373], [9.096, 0.074, 22.498], [3.849, -0.252, 20.678], [5.605, 7.77, 22.448], [7.35, 2.173, 18.33], [5.551, -0.336, 17.02], [5.599, 3.883, 20.981], [3.762, 8.849, 16.869], [3.845, 2.217, 18.336], [2.096, 3.644, 18.799], [5.623, 4.906, 17.263], [5.591, 0.074, 22.496], [9.13, 1.118, 18.519], [2.094, 6.343, 18.6], [7.344, 1.22, 22.08], [5.569, 1.108, 18.528], [9.096, 9.133, 20.971], [3.764, 0.837, 16.795], [9.103, 5.326, 22.502], [3.854, 2.47, 20.492], [0.448, 0.84, 16.749], [3.852, 4.996, 20.688], [2.123, -0.342, 17.299], [7.34, 0.801, 16.802], [9.109, 3.626, 18.838], [5.576, 3.626, 18.818], [9.087, 2.517, 22.456], [7.342, 2.467, 20.495], [2.098, 9.138, 20.965], [9.098, 8.841, 18.752], [0.346, 4.995, 20.687], [3.864, 7.496, 18.336], [2.091, 1.103, 18.704], [0.342, 2.213, 18.341], [0.32, 3.613, 16.854], [0.484, 8.819, 16.889], [7.31, 8.79, 16.825], [2.092, 4.9, 17.222], [3.871, 6.043, 16.801], [0.344, 7.719, 20.488], [7.352, 6.474, 22.08], [9.087, 4.875, 17.27], [7.354, 7.718, 20.49], [0.287, 7.892, 14.598], [3.822, 3.602, 16.825], [7.482, 8.151, 14.482], [5.575, 10.044, 14.896], [9.974, 1.587, 14.475], [4.65, 4.09, 14.271]]}, "run_times": ["melt and quench of 2 cells with the learned potential PET-MAD, 64 runs (150 atoms): 1,851 to 4,333 s each on 4 vCPUs (AMD EPYC, Intel Xeon).", "r²SCAN relaxation, 127 runs (150 atoms): 107 to 1,980 s each on 16 vCPUs (AMD EPYC, Intel Xeon).", "HSE06 single point, 4 runs (150 atoms): 478 to 861 s each on 16 vCPUs (AMD EPYC, Intel Xeon)."]}